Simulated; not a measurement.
{"formula": "VCoIrAl", "space_group": "F-43m", "property": "plasma frequency and Fermi velocity", "method": {"name": "r²SCAN", "program": "The DFT code and BoltzTraP2 26.3.1", "known_error": "In our tests on 28 metals, its plasma frequencies missed the measured ones by 13% in the median and were mostly too high, most of all in the magnets Fe and FeSn, at 1.7 and 2.6 times the measured."}, "notes": ["BoltzTraP2 interpolated the bands from 145 irreducible k-points. The sums over the Fermi surface are at 300 K, without spin–orbit coupling. The plasma frequency is Drude's, unscreened. All electrons are taken to have one mean free path λ, which isn't calculated. Correlations that make electrons heavier are left out.", "These are the figures of the magnetic order that is given, and can change much with that order.", "The remaining notes are on the crystal's structure and ground state.", "r²SCAN can give a metal moments that are too large, or that the real one lacks, and can choose the wrong order."], "structure": {"cell": {"a": 5.916}, "sites": [["V", "4a", 0, 0, 0], ["Co", "4c", 0.25, 0.25, 0.25], ["Ir", "4d", 0.75, 0.75, 0.75], ["Al", "4b", 0.5, 0.5, 0.5]], "relaxed_in": "r²SCAN", "starting_structure": "a calculated one from the Open Quantum Materials Database"}, "values": {"plasma_frequency_eV": 1.66, "rms_fermi_velocity_1e5_m_per_s": 2.44, "resistivity_times_mean_free_path_1e-16_ohm_m2": 55.6, "spin_polarisation_of_current_percent": 100}, "ground_state": {"method": "r²SCAN", "program": "dft", "energy_above_hull_meV_per_atom": 0, "magnetic_order": "ferromagnetic"}, "notes_on_the_results": {"notes": ["The mean plasma frequency is 1.66 eV for the majority spin and 0.00 eV for the minority spin, which add in squares. In these sums the two spins have 0.23 and 0.00 states per eV and atom. With one relaxation time, the current's spin polarisation is 100%, in favour of the majority spin."]}, "run_times": {"this_property": ["r²SCAN single point with band energies, 3 runs (4 atoms, 16×16×16 k-mesh, spin-polarised): from 25 s (bands at 56 k-points) to 25 s (bands at 320 k-points) on 4 vCPUs (AMD EPYC), summing to 75 s.", "BoltzTraP2, band interpolation and Boltzmann transport, 2 runs (4 atoms, 7 bands): 4 s (56 irreducible k-points) and 5 s (145 irreducible k-points) on 4 vCPUs (AMD EPYC).", "Together these used 5.6 vCPU-minutes."]}}